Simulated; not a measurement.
{"material": "amorphous Ta₂O₅", "defect": "Yb in place of Ta", "method": "These results are calculated by density functional theory, in the hybrid HSE06 unless a key names another functional. The film is modelled by 6 periodic cells, with no surface, which were chosen from 8 for a low energy and a wide gap. First the learned potential PET-MAD-S 1.6 quenched them from the melt at about 70 K/ps, with springs to keep hot anions from pairing. r²SCAN then aged each by keeping whichever of over 100 local disturbances lowered it, and r²SCAN+rVV10 relaxed it to zero stress. Plain r²SCAN then relaxed its atoms once more. Each site is a random Ta atom of a cell. The film only relaxes about the defect, and isn't melted or annealed with it, so an impurity that was there during growth may be bonded otherwise. Our plane-wave PAW DFT code relaxed each charge at fixed volume and spin, first in r²SCAN (500 eV) from distorted starts and from the neighbouring charges' structures, and then in HSE06 (450 eV) from the best of those, at Γ. Spin–orbit coupling and zero-point motion are left out. Charged cells have Kumagai and Oba's correction, and vertical levels that of Gake et al., both in our own code, with the film's dielectric constants from perturbation theory in r²SCAN, at Γ in one to three of its cells.", "known_error": "In our tests, mostly on vacancies, H and main-group guests in oxides and nitrides, a site's thermodynamic level in HSE06 moved by 0.05 eV in VASP at the same structures (root mean square), by 0.2 in a cell four times as large, and by 0.2 with 60% more starts, which moved a mean of six sites by 0.1. Most hardly moved, and a few by 1 eV or more. Those starts moved HSE06's vertical levels by 0.4 eV, and formation energies in both HSE06 and r²SCAN by 0.2, apart from two sites in Si₃N₄. Where we compared them, HSE06's gaps of such cells lay from about 1.5 eV under measured ones (SiO₂ and AlN) to about 1 over (Nb₂O₅), so whether a level near an edge is in a real film's gap isn't settled.", "check_against_measurements": "In HSE06, eleven vertical levels in amorphous oxides were 0.9 eV from measured absorption, photoemission and detrapping energies (root mean square), which misses our bar of 0.6, though an absorption also has the attraction that these leave out. The error in a change was 1.2 eV, against 2.1 for predicting none. HSE06's thermodynamic levels in two silicate glasses failed against redox potentials in melts: under 80% of pairs were in order, and changes were worse than predicting none. A melt compensates each charge and these cells don't, and the errors follow the defect's charge, by about 1 eV for each unit.", "warnings": ["Where a relaxed state has an unpaired hole on the film's anions, its spin was only tried parallel to the 4f shell's."], "definitions": "A level is the Fermi level at which two relaxed charges are equal in energy, whatever barrier lies between them. A vertical level keeps the atoms of its first charge, and has no attraction between electron and hole. Each method's edges are its own highest filled and lowest empty levels of the same cell with nothing added. They can be tail states, and they and the film's own traps can lie on the miscoordinated atoms that a fast quench leaves. U is the level at which a charge gains an electron less that at which it loses one. It is given only at sites where every carrier is on or beside the defect, and the spin on the Yb changes in both steps with no bond between anions made or broken, so its mean needn't be the difference of the mean levels. A carrier counts as spread if under about half of it lies in a sphere of 15 atoms' volume. So small a cell can't hold a shallow, hydrogen-like state. A state with no unpaired electron is spin-restricted. Each method has its own state of each charge, which is the lowest that it found, except that one with a spread carrier has to be 0.7 eV lower to count, and one with a carrier trapped elsewhere 0.5 eV. Charges that weren't tried can be lower, as the film itself can trap further carriers. A bond is any contact within 0.45 Å of the covalent radii's sum that no third atom bridges at over 80°. Formation energies have the Fermi level at the method's own valence edge, and exchange atoms with fcc Yb and bcc Ta. They leave out what the glass itself gained, where undoing the defect shows a gain. If the Yb held all the change, its formal valence would be the charge plus 5. An atom's spin or share is that in its Voronoi cell.", "charges_tried": ["0", "−1", "−2", "−3"], "site": "6 of 6", "place_angstrom": [10.8, 8.6, 10.43], "bonds_of_the_Ta_that_was_there_in_r2scan": "O at 1.87, O at 1.91, O at 1.98, O at 1.99, O at 1.99, O at 2.17 Å", "the_host_cells_atoms_by_number_of_bonds_in_r2scan": {"O": {"2": 54, "3": 21}, "Ta": {"4": 1, "5": 9, "6": 18, "7": 2}}, "structure_before_relaxing_made_from_the_r2scan_host": {"lattice_angstrom": [[11.771, -0.259, -0.158], [-0.258, 11.714, 0.072], [-0.147, 0.063, 10.835]], "positions_angstrom": {"O1": [6.88, 5.65, 2.78], "O2": [3.8, 0.93, 8.19], "O3": [10.75, 1.14, 3.87], "O4": [6.19, 8.53, 7.12], "O5": [8.62, 11.17, 3.33], "O6": [0.07, 5.25, 7.31], "O7": [11.25, 5.93, 4.68], "O8": [5.7, 2.17, 9.89], "O9": [7.59, 6.25, 7.73], "O10": [4.79, 5.9, 7.98], "O11": [0.36, 3.97, 9.86], "O12": [8.88, 4.71, 0.42], "O13": [8.34, 9.63, 6.53], "O14": [4.68, 4.22, 3.54], "O15": [10.03, 8.7, 3.91], "O16": [6.92, 3.32, 1.42], "O17": [3.72, 3.0, 0.75], "O18": [0.02, 7.33, 10.18], "O19": [7.99, 8.76, 2.0], "O20": [2.47, 4.02, 6.28], "O21": [2.38, 10.32, 9.46], "O22": [5.54, 10.63, 3.24], "O23": [1.29, 1.76, 7.26], "O24": [2.24, 11.01, 6.67], "O25": [1.93, 5.25, 3.95], "O26": [4.18, 1.75, 5.39], "O27": [5.2, 10.63, 8.81], "O28": [0.22, 9.36, 5.98], "O29": [8.71, 3.28, 3.51], "O30": [5.91, 9.42, 0.52], "O31": [2.63, 3.12, 8.89], "O32": [11.24, 0.87, 9.79], "O33": [4.19, 6.58, 5.5], "O34": [7.0, 7.18, 4.82], "O35": [10.67, 11.43, 1.7], "O36": [6.95, 1.12, 4.34], "O37": [3.32, 9.97, 1.47], "O38": [2.08, 2.46, 3.25], "O39": [4.24, 0.28, 0.14], "O40": [1.94, 1.11, 10.06], "O41": [7.75, 3.27, 7.35], "O42": [1.88, 0.48, 1.67], "O43": [-0.07, 3.37, 5.35], "O44": [5.27, 11.01, 6.23], "O45": [9.28, 1.61, 5.73], "O46": [8.77, 1.92, 9.84], "O47": [9.37, 9.86, 0.3], "O48": [9.12, 7.62, 10.1], "O49": [10.74, 8.2, 1.55], "O50": [4.25, 6.86, 3.08], "O51": [7.81, 0.35, 7.66], "O52": [9.7, 5.87, 2.59], "O53": [6.9, 6.97, 10.6], "O54": [10.74, 9.3, 8.57], "O55": [1.86, 6.74, 6.01], "O56": [1.03, 7.52, 3.08], "O57": [8.87, 1.57, 1.63], "O58": [0.51, 10.06, 0.28], "O59": [6.21, 4.84, 5.71], "O60": [0.43, 10.75, 3.52], "O61": [9.99, 5.4, 8.98], "O62": [2.64, 8.86, 4.65], "O63": [4.86, 3.24, 7.58], "O64": [4.79, 1.31, 2.74], "O65": [1.16, 0.84, 4.98], "O66": [9.68, 7.58, 6.49], "O67": [11.65, 2.16, 1.5], "O68": [6.76, 0.35, 0.83], "O69": [10.55, 11.29, 6.5], "O70": [6.91, 4.48, 9.39], "O71": [3.49, 8.67, 7.61], "O72": [2.02, 6.32, 8.67], "O73": [3.15, 11.3, 4.21], "O74": [10.78, 2.15, 7.67], "O75": [7.52, 9.66, 9.23], "Ta76": [7.51, 8.73, 10.9], "Ta77": [8.28, 4.61, 2.24], "Ta78": [7.33, 2.0, 0.21], "Ta79": [5.55, 5.86, 4.2], "Ta80": [9.51, 9.79, 2.37], "Ta81": [8.82, 1.89, 7.7], "Ta82": [6.67, 10.31, 7.66], "Ta83": [0.74, 2.27, 9.05], "Ta84": [7.74, 7.66, 6.42], "Ta85": [3.79, 2.84, 2.63], "Ta86": [1.61, 10.39, 4.97], "Ta87": [8.26, 5.8, 9.72], "Ta88": [5.14, 0.19, 4.53], "Ta89": [2.67, 7.04, 4.08], "Ta90": [10.46, 1.18, 0.57], "Ta91": [0.7, 1.01, 3.05], "Ta92": [11.39, 1.3, 5.82], "Ta93": [3.27, 2.45, 6.86], "Ta94": [0.82, 4.99, 5.5], "Ta95": [3.26, 6.86, 7.36], "Ta96": [0.15, 5.69, 9.08], "Ta97": [8.71, 1.35, 3.82], "Ta98": [3.45, 10.6, 8.03], "Ta99": [10.39, 9.36, 6.75], "Ta100": [3.81, 2.0, 9.96], "Ta101": [5.1, 10.8, 1.44], "Ta102": [10.94, 7.14, 3.25], "Ta103": [6.14, 4.61, 7.6], "Ta104": [2.13, 10.98, 0.42], "Yb105": [10.8, 8.6, 10.43]}}, "gap_in_hse06_ev": 4.88, "gap_in_r2scan_ev": 3.79, "levels": [{"charges": "0/−1", "above_valence_edge_in_hse06_ev": 2.01, "below_conduction_edge_in_hse06_ev": 2.87, "above_valence_edge_in_r2scan_ev": 1.07, "notes_on_hse06": ["Here the spin changes on the atoms beside the Yb, and hardly on the Yb itself."]}, {"charges": "−1/−2", "above_valence_edge_in_hse06_ev": 1.07, "below_conduction_edge_in_hse06_ev": 3.81, "above_valence_edge_in_r2scan_ev": 0.37, "notes_on_hse06": ["Here the spin changes on the atoms beside the Yb, and hardly on the Yb itself."]}, {"charges": "−2/−3", "above_valence_edge_in_hse06_ev": 4.75, "below_conduction_edge_in_hse06_ev": 0.13, "above_valence_edge_in_r2scan_ev": 3.22}, {"charges": "0/−2", "above_valence_edge_in_hse06_ev": 1.54, "below_conduction_edge_in_hse06_ev": 3.34, "above_valence_edge_in_r2scan_ev": 0.72}], "vertical_levels": [{"from_charge": "0", "to_charge": "−1", "above_valence_edge_in_hse06_ev": 5.31, "below_conduction_edge_in_hse06_ev": -0.43, "notes_on_hse06": ["Here it lies within the conduction band."]}, {"from_charge": "−1", "to_charge": "−2", "above_valence_edge_in_hse06_ev": 3.04, "below_conduction_edge_in_hse06_ev": 1.83}, {"from_charge": "−2", "to_charge": "−3", "above_valence_edge_in_hse06_ev": 5.69, "below_conduction_edge_in_hse06_ev": -0.81, "notes_on_hse06": ["Here it lies within the conduction band."]}, {"from_charge": "−3", "to_charge": "−2", "above_valence_edge_in_hse06_ev": 3.67, "below_conduction_edge_in_hse06_ev": 1.21}], "states_in_hse06": [{"charge": "0", "unpaired_electrons": 1, "carriers": "on or beside the defect", "lowest_of_the_charges_tried_at_fermi_levels": "below 1.54 eV", "formation_energy_in_r2scan_ev": 3.29, "bonds_of_the_added_Yb": "O at 2.15, O at 2.19, O at 2.29, O at 2.32, O at 2.33, O at 2.37, O at 2.50 Å", "new_bonds_between_anions": ["O18–O72 at 1.48 Å"], "atoms_with_most_spin": [{"atom": "Yb105", "spin": 0.98}], "other_minima": [{"uncorrected_energy_over_this_in_hse06_ev": 0.07, "unpaired_electrons": 1}, {"uncorrected_energy_over_this_in_hse06_ev": 0.77, "unpaired_electrons": 1, "carriers": "some trapped elsewhere in the film"}], "unpaired_electrons_tried_in_either_method": [1, 3], "starts": {"HSE06": 3, "r²SCAN": 31}, "largest_force_ev_per_angstrom": 0.045, "relaxed_positions_of_atoms_that_moved_over_0.15_angstrom": {"O1": [7.01, 5.51, 2.68], "O2": [3.67, 0.84, 8.32], "O3": [10.93, 1.35, 3.9], "O4": [6.03, 8.44, 6.95], "O5": [8.49, 11.29, 3.45], "O6": [0.61, 5.44, 7.65], "O7": [11.56, 6.05, 4.93], "O8": [5.63, 2.25, 10.09], "O11": [0.15, 3.8, 9.91], "O12": [9.0, 5.18, 0.42], "O14": [4.61, 4.1, 3.39], "O15": [9.64, 8.77, 4.19], "O16": [7.42, 3.33, 1.31], "O17": [3.57, 3.06, 0.77], "O18": [-0.04, 6.7, 10.95], "O19": [7.88, 8.74, 1.89], "O20": [2.59, 3.88, 6.25], "O21": [2.23, 10.25, 9.88], "O24": [1.96, 10.68, 6.92], "O25": [2.01, 5.29, 4.1], "O26": [4.34, 1.7, 5.59], "O27": [5.07, 10.6, 8.43], "O28": [0.09, 9.18, 5.42], "O29": [9.13, 3.24, 3.19], "O32": [11.07, 0.71, 9.64], "O33": [4.67, 7.02, 5.08], "O34": [7.19, 6.93, 4.72], "O35": [10.73, 11.1, 2.4], "O36": [7.04, 1.52, 4.21], "O37": [3.35, 10.0, 1.62], "O38": [1.93, 2.55, 3.54], "O40": [1.84, 1.12, 10.22], "O41": [7.66, 3.31, 7.09], "O42": [2.43, 0.92, 1.88], "O43": [0.03, 3.48, 5.65], "O44": [5.96, 11.13, 5.92], "O46": [8.5, 2.25, 9.48], "O47": [9.37, 10.14, 0.46], "O48": [9.06, 7.76, 10.08], "O49": [10.73, 8.39, 1.99], "O50": [4.17, 6.59, 2.85], "O52": [9.86, 6.04, 2.97], "O53": [6.74, 7.15, 10.37], "O54": [10.93, 9.17, 8.27], "O55": [2.49, 6.61, 6.15], "O56": [1.12, 7.66, 3.24], "O57": [9.14, 1.2, 1.07], "O58": [0.29, 10.68, 0.52], "O59": [5.94, 4.8, 5.61], "O60": [1.23, 10.77, 3.21], "O61": [9.8, 5.42, 8.76], "O62": [2.83, 8.77, 4.92], "O63": [4.86, 3.22, 7.76], "O65": [1.1, 0.56, 5.06], "O66": [9.67, 7.46, 6.4], "O67": [11.81, 1.47, 1.34], "O71": [3.43, 8.67, 7.96], "O72": [0.65, 7.29, 9.78], "O73": [3.43, 11.24, 4.68], "O75": [7.46, 9.85, 9.22], "Ta76": [7.52, 8.85, 10.8], "Ta77": [8.65, 4.79, 2.24], "Ta78": [7.48, 1.96, 0.16], "Ta79": [5.59, 5.69, 3.93], "Ta80": [9.32, 9.73, 2.6], "Ta83": [0.66, 2.14, 9.1], "Ta84": [7.78, 7.57, 6.3], "Ta85": [3.56, 2.72, 2.62], "Ta86": [1.82, 10.34, 4.99], "Ta87": [8.09, 5.98, 9.68], "Ta88": [5.39, 0.36, 4.47], "Ta90": [10.66, 0.22, 0.56], "Ta91": [0.84, 0.92, 3.1], "Ta94": [1.03, 5.03, 5.77], "Ta95": [4.12, 7.33, 6.89], "Ta96": [-0.2, 5.55, 9.3], "Ta98": [3.15, 10.55, 8.34], "Ta99": [10.4, 9.31, 6.57], "Ta102": [11.08, 7.44, 3.7], "Ta104": [2.1, 11.12, 0.78], "Yb105": [10.98, 8.63, 10.49]}}, {"charge": "−1", "unpaired_electrons": 2, "carriers": "on or beside the defect", "formation_energy_in_r2scan_ev": 4.36, "correction_included_in_hse06_ev": 0.0, "bonds_of_the_added_Yb": "O at 2.07, O at 2.11, O at 2.14, O at 2.18, O at 2.48 Å", "atoms_with_most_spin": [{"atom": "Yb105", "spin": 0.99}, {"atom": "O49", "spin": 0.89, "from_the_added_atom_angstrom": 2.5, "bonds": "Ta at 2.21, Ta at 2.26, Yb at 2.48 Å"}], "other_minima": [{"uncorrected_energy_over_this_in_hse06_ev": 0.14, "unpaired_electrons": 2}, {"uncorrected_energy_over_this_in_hse06_ev": 0.34, "unpaired_electrons": 2}, {"uncorrected_energy_over_this_in_hse06_ev": 2.59, "unpaired_electrons": 2, "carriers": "some trapped elsewhere in the film"}], "unpaired_electrons_tried_in_either_method": [2], "starts": {"HSE06": 5, "r²SCAN": 17}, "largest_force_ev_per_angstrom": 0.045, "relaxed_positions_of_atoms_that_moved_over_0.15_angstrom": {"O1": [6.71, 5.62, 2.78], "O2": [3.7, 0.82, 8.17], "O3": [10.8, 1.3, 3.85], "O4": [6.21, 8.53, 6.95], "O5": [8.36, 11.47, 3.36], "O9": [7.67, 6.25, 7.59], "O12": [8.92, 5.23, 0.53], "O13": [8.4, 9.47, 6.56], "O14": [4.48, 4.07, 3.39], "O15": [9.82, 9.26, 4.04], "O16": [7.18, 3.52, 1.37], "O18": [0.27, 7.06, 10.3], "O19": [8.03, 8.77, 1.81], "O21": [2.39, 10.2, 9.76], "O22": [5.63, 10.8, 3.34], "O24": [1.87, 10.66, 6.88], "O26": [4.26, 1.89, 5.49], "O27": [5.09, 10.53, 8.44], "O28": [0.12, 9.11, 5.42], "O29": [8.94, 3.56, 3.41], "O30": [5.87, 9.63, 0.57], "O32": [11.18, 0.69, 9.69], "O34": [6.77, 7.05, 4.78], "O35": [10.74, 11.3, 2.08], "O36": [6.97, 1.63, 4.21], "O37": [3.38, 10.15, 1.68], "O38": [1.88, 2.6, 3.38], "O41": [7.64, 3.14, 7.35], "O42": [2.28, 0.89, 1.76], "O44": [5.93, 11.3, 6.04], "O47": [9.14, 10.67, 0.47], "O48": [9.03, 7.83, 10.18], "O49": [10.61, 8.41, 1.81], "O50": [4.12, 6.75, 3.06], "O51": [8.06, 0.22, 7.7], "O52": [9.45, 6.41, 2.94], "O53": [6.7, 7.13, 10.33], "O54": [10.9, 8.94, 8.09], "O56": [0.84, 7.66, 3.3], "O57": [9.01, 1.67, 1.57], "O58": [0.52, 10.3, 0.55], "O59": [6.06, 4.7, 5.71], "O60": [1.05, 10.81, 3.26], "O62": [2.79, 8.85, 4.69], "O63": [4.81, 3.22, 7.81], "O65": [1.09, 0.7, 4.98], "O66": [9.62, 7.52, 5.73], "O67": [11.68, 1.72, 1.3], "O68": [6.76, 0.57, 0.99], "O70": [7.06, 4.59, 9.37], "O71": [3.4, 8.57, 7.74], "O72": [2.11, 6.09, 8.63], "O73": [3.4, 11.31, 4.76], "Ta76": [7.34, 8.78, 10.79], "Ta77": [8.36, 4.98, 2.32], "Ta78": [7.43, 2.13, 0.25], "Ta79": [5.35, 5.66, 4.16], "Ta80": [9.23, 10.08, 2.46], "Ta84": [7.71, 7.57, 6.23], "Ta85": [3.52, 2.69, 2.51], "Ta86": [1.79, 10.39, 4.95], "Ta87": [8.32, 6.01, 9.67], "Ta88": [5.37, 0.46, 4.56], "Ta90": [10.33, 0.71, 0.48], "Ta97": [8.77, 1.65, 3.76], "Ta98": [3.21, 10.5, 8.18], "Ta99": [10.39, 9.33, 6.4], "Ta101": [5.12, 11.0, 1.55], "Ta102": [10.85, 7.49, 3.81], "Ta104": [2.13, 11.1, 0.63], "Yb105": [11.03, 8.61, 10.24]}}, {"charge": "−2", "unpaired_electrons": 1, "carriers": "on or beside the defect", "lowest_of_the_charges_tried_at_fermi_levels": "above 1.54 eV and below 4.75 eV", "formation_energy_in_r2scan_ev": 4.74, "correction_included_in_hse06_ev": 0.04, "bonds_of_the_added_Yb": "O at 2.11, O at 2.14, O at 2.21, O at 2.28, O at 2.35, O at 2.54 Å", "atoms_with_most_spin": [{"atom": "Yb105", "spin": 0.99}], "unpaired_electrons_tried_in_either_method": [1], "starts": {"HSE06": 2, "r²SCAN": 16}, "failed_starts_in_either_method": {"It passed its time limit.": 1}, "largest_force_ev_per_angstrom": 0.044, "relaxed_positions_of_atoms_that_moved_over_0.15_angstrom": {"O1": [6.85, 5.44, 2.87], "O2": [3.63, 0.82, 8.21], "O3": [10.89, 1.26, 3.86], "O5": [8.44, 11.33, 3.38], "O8": [5.72, 2.22, 10.04], "O12": [8.91, 5.24, 0.51], "O13": [8.41, 9.52, 6.62], "O14": [4.5, 4.11, 3.4], "O15": [9.61, 8.9, 4.14], "O16": [7.35, 3.35, 1.34], "O18": [0.19, 7.13, 10.31], "O19": [7.88, 8.74, 1.85], "O21": [2.29, 10.23, 9.79], "O22": [5.58, 10.78, 3.25], "O24": [1.91, 10.6, 6.88], "O26": [4.31, 1.83, 5.54], "O27": [5.06, 10.59, 8.41], "O28": [0.08, 9.13, 5.33], "O29": [9.12, 3.33, 3.25], "O32": [11.09, 0.83, 9.65], "O34": [6.87, 7.04, 4.81], "O35": [10.76, 11.12, 2.34], "O36": [7.04, 1.55, 4.18], "O37": [3.33, 10.1, 1.58], "O38": [1.95, 2.54, 3.49], "O41": [7.64, 3.24, 7.16], "O42": [2.43, 0.93, 1.8], "O44": [5.96, 11.23, 5.97], "O46": [8.59, 2.18, 9.54], "O47": [9.35, 10.28, 0.45], "O48": [9.03, 7.83, 10.09], "O49": [10.69, 8.41, 1.93], "O51": [8.0, 0.31, 7.65], "O52": [9.59, 6.22, 2.93], "O53": [6.73, 7.15, 10.3], "O54": [10.99, 9.06, 8.21], "O56": [1.03, 7.65, 3.23], "O57": [9.16, 1.31, 1.22], "O58": [0.31, 10.76, 0.44], "O59": [6.01, 4.68, 5.73], "O60": [1.23, 10.78, 3.18], "O62": [2.85, 8.82, 4.76], "O63": [4.81, 3.16, 7.87], "O65": [1.11, 0.57, 5.02], "O66": [9.65, 7.45, 6.23], "O67": [11.82, 1.53, 1.35], "O69": [10.57, 11.18, 6.37], "O71": [3.41, 8.57, 7.83], "O72": [2.07, 6.14, 8.65], "O73": [3.43, 11.3, 4.74], "O75": [7.44, 9.92, 9.27], "Ta76": [7.4, 8.8, 10.78], "Ta77": [8.49, 4.85, 2.31], "Ta78": [7.51, 1.99, 0.19], "Ta79": [5.45, 5.67, 4.19], "Ta80": [9.28, 9.81, 2.53], "Ta85": [3.57, 2.72, 2.53], "Ta86": [1.84, 10.34, 4.94], "Ta87": [8.29, 5.99, 9.66], "Ta88": [5.39, 0.43, 4.51], "Ta90": [10.63, 0.3, 0.55], "Ta91": [0.85, 0.92, 3.07], "Ta97": [8.84, 1.48, 3.77], "Ta98": [3.18, 10.49, 8.23], "Ta99": [10.42, 9.25, 6.52], "Ta102": [11.0, 7.5, 3.64], "Ta104": [2.11, 11.19, 0.65], "Yb105": [10.96, 8.69, 10.46]}}, {"charge": "−3", "unpaired_electrons": 0, "carriers": "on or beside the defect", "lowest_of_the_charges_tried_at_fermi_levels": "above 4.75 eV", "formation_energy_in_r2scan_ev": 7.95, "correction_included_in_hse06_ev": 0.28, "bonds_of_the_added_Yb": "O at 2.22, O at 2.27, O at 2.31, O at 2.37, O at 2.51, O at 2.80 Å", "unpaired_electrons_tried_in_either_method": [0], "starts": {"HSE06": 1, "r²SCAN": 9}, "largest_force_ev_per_angstrom": 0.048, "relaxed_positions_of_atoms_that_moved_over_0.15_angstrom": {"O1": [6.8, 5.46, 2.84], "O2": [3.64, 0.8, 8.22], "O3": [10.89, 1.3, 3.85], "O5": [8.43, 11.35, 3.4], "O8": [5.74, 2.21, 10.05], "O12": [8.93, 5.24, 0.53], "O13": [8.4, 9.49, 6.66], "O14": [4.5, 4.1, 3.41], "O15": [9.59, 8.97, 4.2], "O16": [7.34, 3.36, 1.35], "O18": [0.29, 6.94, 10.4], "O19": [7.89, 8.71, 1.87], "O21": [2.24, 10.24, 9.8], "O22": [5.6, 10.78, 3.26], "O24": [1.94, 10.61, 6.85], "O26": [4.33, 1.83, 5.55], "O27": [5.04, 10.56, 8.43], "O28": [0.09, 9.15, 5.28], "O29": [9.09, 3.38, 3.28], "O32": [11.07, 0.81, 9.66], "O34": [6.86, 7.03, 4.81], "O35": [10.75, 11.13, 2.38], "O36": [7.04, 1.56, 4.19], "O37": [3.35, 10.09, 1.59], "O38": [1.96, 2.54, 3.5], "O41": [7.64, 3.22, 7.19], "O42": [2.44, 0.97, 1.8], "O43": [0.04, 3.33, 5.47], "O44": [5.94, 11.23, 5.99], "O46": [8.6, 2.15, 9.55], "O47": [9.27, 10.36, 0.5], "O48": [9.03, 7.82, 10.07], "O49": [10.67, 8.44, 2.02], "O51": [8.0, 0.29, 7.64], "O52": [9.52, 6.27, 2.99], "O53": [6.72, 7.14, 10.34], "O54": [11.06, 8.99, 8.07], "O56": [1.02, 7.65, 3.25], "O57": [9.17, 1.35, 1.3], "O58": [0.3, 10.88, 0.52], "O59": [6.02, 4.69, 5.74], "O60": [1.26, 10.8, 3.14], "O62": [2.88, 8.83, 4.76], "O63": [4.81, 3.16, 7.89], "O65": [1.09, 0.55, 5.01], "O66": [9.64, 7.42, 6.14], "O67": [11.82, 1.55, 1.36], "O69": [10.56, 11.19, 6.37], "O71": [3.38, 8.56, 7.86], "O72": [2.09, 6.08, 8.62], "O73": [3.43, 11.33, 4.7], "O75": [7.42, 9.9, 9.28], "Ta77": [8.47, 4.89, 2.33], "Ta78": [7.53, 1.99, 0.22], "Ta79": [5.44, 5.67, 4.2], "Ta80": [9.27, 9.82, 2.55], "Ta85": [3.57, 2.72, 2.53], "Ta86": [1.86, 10.35, 4.91], "Ta87": [8.31, 6.01, 9.67], "Ta88": [5.42, 0.44, 4.52], "Ta90": [10.63, 0.29, 0.57], "Ta91": [0.85, 0.94, 3.05], "Ta97": [8.85, 1.5, 3.73], "Ta98": [3.16, 10.48, 8.25], "Ta99": [10.41, 9.26, 6.45], "Ta102": [10.97, 7.53, 3.68], "Ta104": [2.11, 11.2, 0.68], "Yb105": [11.1, 8.67, 10.42]}}]}